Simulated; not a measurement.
{"formula": "Ag2BiSnSe4", "space_group": "R3m", "property": "Bader charges", "method": {"name": "r²SCAN, with Bader's analysis of the density", "program": "our DFT code", "known_error": "In our tests on over 100 crystals, our DFT code's and VASP's mean charges of an element differed by 0.01 e in the median, and by about 0.3 e at most, in perchlorates, where our DFT code's match a calculation with all the electrons."}, "notes": ["Sites are numbered by element in the order of the structure's list, and are given only where an element's atoms differ by 0.05 e or more.", "A Bader charge is not an oxidation state: in a salt it's usually smaller, and in an alloy it also counts how the atoms share the space.", "Our own script averages the atoms' charges, and gives any maximum of the density on a bond between two like atoms of a non-metal or metalloid to those atoms.", "Electrons between the atoms, as in an electride, count as an atom's unless the density has a maximum there.", "The values leave out spin–orbit coupling."], "values": {"mean_charges_e": {"Ag": 0.41, "Bi": 1.07, "Sn": 0.96, "Se": -0.71}, "charges_of_unlike_sites_e": {"Se1": -0.85, "Se2": -0.76, "Se3": -0.52, "Se4": -0.71}, "mean_basin_volumes_Å3": {"Ag": 19.3, "Bi": 24.1, "Sn": 22.8, "Se": 27.6}}, "structure": {"cell": {"a": 4.109, "c": 40.212}, "sites": [["Ag", "3a", 0, 0, 0], ["Ag", "3a", 0, 0, 0.2665], ["Bi", "3a", 0, 0, 0.512], ["Sn", "3a", 0, 0, 0.7503], ["Se", "3a", 0, 0, 0.1332], ["Se", "3a", 0, 0, 0.3783], ["Se", "3a", 0, 0, 0.6331], ["Se", "3a", 0, 0, 0.8877]], "relaxed_in": "r²SCAN", "starting_structure": "a calculated one from the Alexandria database"}, "ground_state": {"method": "r²SCAN", "program": "our DFT code", "energy_above_hull_meV_per_atom": 72, "magnetic_order": "none"}, "run_times": {"this_property": ["Our DFT code, r²SCAN single point with Bader charges (8 atoms, 432 k-points): 35 s on 4 vCPUs (AMD EPYC)."]}}